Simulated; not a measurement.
{"formula": "YInO3", "space_group": "Pnma", "property": "Seebeck coefficient against doping and temperature", "of": {"carriers": "holes"}, "method": {"name": "Boltzmann equation at a constant relaxation time, on HSE06's bands with spin–orbit coupling, as our own script fitted them to its levels and r²SCAN's", "program": "The DFT code and BoltzTraP2 26.3.1", "known_error": "In our only tests with gaps over 1 eV in r²SCAN, on three oxides and TiCoSb, whose gaps reach 2.2 eV, it fell short of all 14 measured coefficients, typically by a third. Our checks add no k-points between the lines that a note describes, so a value can occasionally be off by several times what they show, above all where many bands cross near an edge, as in a supercell."}, "notes": ["Each mass is that of one parabolic band with as many holes and the same conductivity or Seebeck coefficient.", "The values without an axis are for grains of all orientations side by side.", "While one sign of carrier conducts, the coefficient depends on how the relaxation time changes with energy, and not on its length. The second set of values has scattering in proportion to the density of states, which in doped crystals missed measurements by more, nearly always falling short, and sometimes had the wrong sign.", "Doping only moves the Fermi level in the static crystal's bands, which is crude at 10²¹ per cm³. Phonon drag and polarons are left out, and whether the crystal can be so doped or so heated isn't calculated.", "The remaining notes are on the crystal's structure and ground state.", "The gap in r²SCAN is typically 20 to 30% too narrow, by our tests."], "caution": "The crystal's structure or ground state is in some doubt; see the notes after the results.", "values": {"net_doping_per_cm3": [1e+18, 1e+19, 1e+20, 1e+21], "seebeck_coefficient_microvolt_per_K": {"300 K": [534, 338, 159, 78], "600 K": [660, 463, 274, 137], "900 K": [744, 546, 352, 181]}, "seebeck_coefficient_with_scattering_by_density_of_states_microvolt_per_K": {"300 K": [478, 282, 104, -18], "600 K": [570, 372, 180, 25], "900 K": [638, 440, 245, 70]}, "seebeck_coefficient_by_axis_microvolt_per_K": {"a": {"300 K": [534, 338, 158, 54], "600 K": [642, 444, 253, 103], "900 K": [714, 516, 321, 147]}, "b": {"300 K": [532, 336, 162, 153], "600 K": [731, 534, 351, 212], "900 K": [819, 621, 426, 240]}, "c": {"300 K": [537, 340, 162, 67], "600 K": [654, 456, 266, 121], "900 K": [730, 532, 337, 164]}}, "conductivity_over_relaxation_time_1e18_per_ohm_m_s": {"300 K": [0.023, 0.23, 2.2, 16], "600 K": [0.019, 0.18, 1.8, 14], "900 K": [0.014, 0.14, 1.3, 11]}, "conductivity_over_relaxation_time_by_axis_1e18_per_ohm_m_s": {"a": {"300 K": [0.041, 0.41, 3.9, 25], "600 K": [0.031, 0.31, 2.9, 20], "900 K": [0.02, 0.2, 1.9, 14]}, "b": {"300 K": [0.0094, 0.093, 0.86, 9.9], "600 K": [0.0095, 0.095, 0.96, 11], "900 K": [0.01, 0.1, 1.0, 11]}, "c": {"300 K": [0.019, 0.19, 1.8, 13], "600 K": [0.015, 0.15, 1.4, 11], "900 K": [0.011, 0.11, 1.0, 8.2]}}, "fermi_level_below_the_valence_band_top_eV": {"300 K": [-0.1, -0.03, 0.04, 0.19], "600 K": [-0.26, -0.14, -0.01, 0.15], "900 K": [-0.46, -0.29, -0.1, 0.1]}, "conductivity_mass_in_electron_masses": {"300 K": [1.2, 1.2, 1.3, 1.8], "600 K": [1.5, 1.5, 1.6, 2.0], "900 K": [2.1, 2.1, 2.1, 2.5]}, "seebeck_mass_in_electron_masses": {"300 K": [1.4, 1.4, 1.4, 2.7], "600 K": [1.8, 1.8, 1.9, 2.7], "900 K": [2.3, 2.3, 2.4, 2.7]}, "highest_power_factor_over_relaxation_time_1e10_W_per_m_K2_s": {"300 K": 9.7, "600 K": 26, "900 K": 36}, "doping_at_that_power_factor_per_cm3": {"300 K": 1e+21, "600 K": 1e+21, "900 K": 1e+21}, "seebeck_coefficient_at_that_power_factor_microvolt_per_K": {"300 K": 78, "600 K": 137, "900 K": 181}, "with_a_coefficient_of_at_least_100_microvolt_per_K": {"highest_power_factor_over_relaxation_time_1e10_W_per_m_K2_s": {"300 K": 6.1}, "doping_at_that_power_factor_per_cm3": {"300 K": 3e+20}, "seebeck_coefficient_at_that_power_factor_microvolt_per_K": {"300 K": 100}}, "gap_of_these_bands_eV": 4.28}, "structure": {"cell": {"a": 5.808, "b": 8.118, "c": 5.484}, "sites": [["Y", "4c", 0.0649, 0.25, 0.477], ["In", "4a", 0, 0, 0], ["O", "4c", 0.4309, 0.25, 0.6431], ["O", "8d", 0.1914, 0.5745, 0.6873]], "relaxed_in": "r²SCAN", "starting_structure": "a calculated one from the Materials Cloud three-dimensional crystals database, as copied in the data set Massive Atomic Diversity"}, "ground_state": {"method": "r²SCAN", "program": "dft", "energy_above_hull_meV_per_atom": 44, "magnetic_order": "none"}, "notes_on_the_results": {"notes": ["The bands are r²SCAN's, corrected by a fit to HSE06's own levels at 38 k-points. Near the edges the fit misses a point that is left out of it by about 4 meV, on average.", "The bands have a gap of 4.28 eV, against a gap of 3.43 eV in r²SCAN with spin–orbit coupling.", "Within 0.3 eV of their top, the valence bands have maxima at Γ (one valley) and at the zone-boundary point k = (0.5, 0, 0.5) (one valley, shared by 2 bands, 0.20 eV lower). Here k is in the reciprocal axes of the conventional cell. Valleys with a barrier of under 15 meV between them count as one. Where two bands cross, the interpolation can make the crossing look like a valley.", "The sums count the calculated bands' states within 1.2 eV of the band edges, with BoltzTraP2's limit on the Fermi function's argument (fd._FD_XMAX) set to 60. For the second set, our script finds the mean squared velocity at each energy in bins of 0.005 meV, on up to eight randomly shifted k-meshes.", "BoltzTraP2 interpolated the bands from 344 k-points that symmetry leaves distinct, and misses further points near the edges by about 1 meV. The crystal's lattice planes lie up to 8.1 Å apart, so each k-point near a band edge was put on a line of 12 across the zone, at right angles to those planes. As a check, the sums were repeated with lines of half as many, and with a Fourier series that is smoother from one line to the next, each time with other random shifts. That changes the given tables of Seebeck coefficients and conductivities by 2% or less, with a coefficient's size taken as at least 86 μV/K and at most 500.", "The highest power factor is sought among the dopings of 10¹⁷ to 10²¹ per cm³ that give the coefficient the carriers' own sign, and leave the Fermi level within 0.5 eV of the gap. At 300, 600 and 900 K it is still rising at one of those limits. At 300 K its coefficient is under 100 μV/K in size, so the carriers' own conduction of heat would leave a poor thermoelectric.", "The remaining notes are on the crystal's structure and ground state.", "Another structure of this formula, a measured one (COD 4031663) in space group P6_3cm, lies 40 meV per atom below the crystal."]}, "run_times": {"this_property": ["r²SCAN+SOC single point with band energies, 7 runs (20 atoms, 36 k-points): from 11 s (bands at 8 k-points) to 93 s (bands at 82 k-points) on 16 vCPUs, summing to 4.7 min.", "Gaussian-process model of a hybrid's correction to the bands, 3 runs: 1 s each on 4 vCPUs, summing to 3 s.", "HSE06+SOC single point with band energies, 3 runs (20 atoms, 18 k-points, light settings): from 81 s (bands at 9 k-points) to 92 s (bands at 12 k-points) on 32 vCPUs (AMD EPYC), summing to 4.3 min.", "BoltzTraP2, band interpolation and Boltzmann transport, 3 runs (20 atoms, 15 bands): from 12 s to 24 s (both of those: 344 irreducible k-points) on 4 vCPUs (AMD EPYC), summing to 51 s.", "BoltzTraP2, band interpolation and search for valleys (20 atoms, 15 bands, 103 irreducible k-points): 2 s on 4 vCPUs (AMD EPYC).", "Together these used 3.6 vCPU-hours."]}}